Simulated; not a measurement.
{"formula": "Rh5Ga4Al", "space_group": "P4/mmm", "property": "orbital make-up of the electronic states", "method": {"name": "r²SCAN, with Löwdin's projections of the states", "program": "our DFT code", "known_error": "In our tests on 61 crystals, our DFT code and VASP agreed within 0.05 eV on a centre and 1 point on a share nine times in ten, but another choice of orbitals often changes a share by 10 to 60% of itself, and typically moves a centre by 0.1 eV, or by 0.3 for an early metal's d and 0.7 for a metal's p."}, "notes": ["Our DFT code projects the states on free atoms' orbitals, made orthogonal by Löwdin's method, and our own script averages over energy, so counts and shares are approximate.", "A shell's centre is the mean energy of the middle 80% of its filled states, over all its element's atoms, and its marks are the means around their 10% and 90% points. Its count includes its share of the bonds, so a formally empty shell has one too.", "Energies are from the Fermi level, and states are counted down to −12 eV, or −17 for Ga 4s, Ga 4p and Al 3p. A shell may have gaps between its marks, so its centre is a mean and needn't be a level. Weight in a distant band can pull a mark far out, and the centre too.", "Densities of states are of both spins, and are converged to about 5%, except beside narrow peaks and in dips. Those at the Fermi level are averaged over about 0.1 eV, so beside a steep edge they take in its tail.", "The rest of the states lies in shells that aren't named, such as most elements' outer s, or in no orbital, as between the atoms. Most metals' empty p shells aren't projected on, so their neighbours' counts and shares take in part of that weight."], "structure": {"cell": {"a": 2.997, "c": 14.994}, "sites": [["Rh", "1a", 0, 0, 0], ["Rh", "2g", 0, 0, 0.2009], ["Rh", "2g", 0, 0, 0.4011], ["Ga", "2h", 0.5, 0.5, 0.1003], ["Ga", "2h", 0.5, 0.5, 0.301], ["Al", "1d", 0.5, 0.5, 0.5]], "relaxed_in": "r²SCAN", "starting_structure": "a calculated one from the Alexandria database"}, "values": {"filled_shells": {"Rh 4d": {"electrons_per_atom": 8.4, "centre_eV": -3.36, "lower_mark_eV": -5.9, "upper_mark_eV": -1.7}, "Ga 4s": {"electrons_per_atom": 1.0, "centre_eV": -8.37, "lower_mark_eV": -10.5, "upper_mark_eV": -5.0}, "Ga 4p": {"electrons_per_atom": 2.0, "centre_eV": -5.01, "lower_mark_eV": -9.0, "upper_mark_eV": -1.9}, "Al 3p": {"electrons_per_atom": 2.0, "centre_eV": -4.9, "lower_mark_eV": -8.4, "upper_mark_eV": -1.9}}, "states_at_the_fermi_level_per_eV_per_atom": 0.27, "mean_states_per_eV_per_atom_in_ranges_from_the_fermi_level": {"−1.5 to 0 eV": 0.22, "−0.3 to 0 eV": 0.23, "0 to 0.3 eV": 0.55, "0 to 1.5 eV": 0.45}, "shares_at_the_fermi_level_percent": {"Rh 4d": 65, "Ga 4p": 19, "Ga 4s": 7, "Al 3p": 4, "the rest": 5}, "states_at_the_fermi_level_per_eV_per_atom_of_its_element": {"Rh 4d": 0.35, "Ga 4s": 0.046, "Ga 4p": 0.13, "Al 3p": 0.12}}, "ground_state": {"method": "r²SCAN", "program": "our DFT code", "energy_above_hull_meV_per_atom": 1, "magnetic_order": "none"}, "notes_on_the_results": {"notes": ["Within 1.5 eV of the Fermi level the density of states, per eV and atom and averaged over about 0.1 eV, is highest (0.82) at +0.30 eV. It stays above half of that from +0.12 to +0.83 eV. Within 1.5 eV of the Fermi level it is lowest (0.17) at −0.50 eV."]}, "run_times": {"this_property": ["Our DFT code, r²SCAN single point with density of states (10 atoms, 432 k-points, 2,420-point k-mesh for the density of states): 18 s on 16 vCPUs (AMD EPYC)."]}}